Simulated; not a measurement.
{"formula": "Y3Ru2Ga4", "space_group": "C2/m", "property": "plasma frequency and Fermi velocity", "method": {"name": "r²SCAN", "program": "The DFT code and BoltzTraP2 26.3.1", "known_error": "In our tests on 28 metals, its plasma frequencies missed the measured ones by 13% in the median and were mostly too high, most of all in the magnets Fe and FeSn, at 1.7 and 2.6 times the measured."}, "notes": ["BoltzTraP2 interpolated the bands from 853 irreducible k-points. The sums over the Fermi surface are at 300 K, without spin–orbit coupling. The plasma frequency is Drude's, unscreened. All electrons are taken to have one mean free path λ, which isn't calculated. Correlations that make electrons heavier are left out."], "structure": {"cell": {"a": 10.498, "b": 4.32, "c": 8.334, "beta": 107.5}, "sites": [["Y", "2a", 0, 0, 0], ["Y", "4i", 0.3698, 0, 0.3086], ["Ru", "4i", 0.3165, 0, 0.6456], ["Ga", "4i", 0.0953, 0, 0.4074], ["Ga", "4i", 0.2811, 0, 0.928]], "relaxed_in": "r²SCAN", "starting_structure": "a calculated one from the Alexandria database"}, "values": {"plasma_frequency_eV": 2.51, "rms_fermi_velocity_1e5_m_per_s": 3.11, "resistivity_times_mean_free_path_1e-16_ohm_m2": 26.3, "lowest_plasma_frequency_eV": 2.03, "highest_plasma_frequency_eV": 2.84, "resistivity_times_mean_free_path_along_best_axis_1e-16_ohm_m2": 22.2, "resistivity_times_mean_free_path_along_worst_axis_1e-16_ohm_m2": 36.2}, "ground_state": {"method": "r²SCAN", "program": "dft", "energy_above_hull_meV_per_atom": 21, "magnetic_order": "none"}, "notes_on_the_results": {"notes": ["The plasma frequency is 2.84 eV along b, 2.59 at 13° from [10−1] and 2.03 along [101], with a root mean square of 2.51. On their own k-mesh, these sums have 0.50 states per eV and atom at the Fermi level.", "The resistivity times λ is 22.2 × 10⁻¹⁶ Ω m² along b, 24.2 at 13° from [10−1] and 36.2 along [101], with a harmonic mean of 26.3."]}, "run_times": {"this_property": ["r²SCAN single point with band energies, 5 runs (9 atoms, 240 k-points): from 8 s (bands at 134 k-points) to 23 s (bands at 853 k-points) on 16 vCPUs (AMD EPYC), summing to 80 s.", "BoltzTraP2, band interpolation and Boltzmann transport, 3 runs (9 atoms, 6 bands): from 3 s (134 irreducible k-points) to 6 s (853 irreducible k-points) on 4 vCPUs (AMD EPYC), summing to 12 s.", "Together these used 22 vCPU-minutes."]}}